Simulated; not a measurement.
{"formula": "Cs3Rb3CdI8", "space_group": "R-3m", "property": "Bader charges", "method": {"name": "r²SCAN+rVV10, with Bader's analysis of the density", "program": "our DFT code", "known_error": "In our tests on over 100 crystals, our DFT code's and VASP's mean charges of an element differed by 0.01 e in the median, and by about 0.3 e at most, in perchlorates, where our DFT code's match a calculation with all the electrons."}, "notes": ["Sites are numbered by element in the order of the structure's list, and are given only where an element's atoms differ by 0.05 e or more.", "A Bader charge is not an oxidation state: in a salt it's usually smaller, and in an alloy it also counts how the atoms share the space.", "Our own script averages the atoms' charges, and gives any maximum of the density on a bond between two like atoms of a non-metal or metalloid to those atoms.", "The values leave out spin–orbit coupling.", "The remaining notes are on the crystal's structure and ground state.", "The gap of a halide in r²SCAN+rVV10 is typically 25 to 35% too narrow, by our tests.", "With spin–orbit coupling a gap in r²SCAN+rVV10 is usually too narrow, so it needn't be nearer the real one than the gap without."], "structure": {"cell": {"a": 10.282, "c": 26.316}, "sites": [["Cs", "9d", 0.5, 0, 0.5], ["Rb", "9e", 0.5, 0, 0], ["Cd", "3a", 0, 0, 0], ["I", "6c", 0, 0, 0.2552], ["I", "18h", 0.1404, 0.8596, 0.0663]], "relaxed_in": "r²SCAN+rVV10", "starting_structure": "a calculated one from the Alexandria database"}, "values": {"mean_charges_e": {"Cs": 0.82, "Rb": 0.83, "Cd": 0.94, "I": -0.74}, "charges_of_unlike_sites_e": {"I1": -0.81, "I2": -0.71}, "mean_basin_volumes_Å3": {"Cs": 41.0, "Rb": 30.4, "Cd": 19.5, "I": 57.8}}, "ground_state": {"method": "r²SCAN+rVV10", "program": "our DFT code", "energy_above_hull_meV_per_atom": 57, "magnetic_order": "none"}, "notes_on_the_results": {"notes": ["The basins leave out 13% of the cell, where the density is under 0.001 electrons per bohr³."]}, "run_times": {"this_property": ["Our DFT code, r²SCAN+rVV10 single point with Bader charges (15 atoms, 4×4×4 k-mesh): 26 s on 16 vCPUs (Intel Xeon)."]}}